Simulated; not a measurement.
{"formula": "BaCuIn2", "space_group": "Cmcm", "property": "relaxed structure and formation energy", "method": {"name": "r²SCAN", "program": "dft", "known_error": "On alloys and other crystals with few anions or none in our tests, it missed measured formation enthalpies by 0.05 eV per atom and volumes by 1.5% on average. Its competing phases and elements may have used any of our builds. Put on one zero, their energies agreed within 0.13 meV per atom in nine of ten, but about one magnetic run in fifty ended in another state."}, "notes": ["A learned potential took the relaxation's first steps, and DFT finished it. No distortion of lower symmetry was looked for, except any that an order of spins or orbitals brings, so the crystal may be unstable against one.", "The hull is built from a list of measured and predicted phases of these elements, in the same method. Most of those were relaxed by a learned potential and then loosely by DFT, which in a few left the potential's cell as it was.", "In our tests the cohesive energies of 22 transition metals missed by 0.4 eV per atom on average, and a compound carries its elements' errors in proportion.", "The states at the Fermi level are averaged over about 0.1 eV.", "The formation energy is relative to bcc Ba, fcc Cu and tetragonal In.", "Our list of phases has no other structure of this formula, so none was compared."], "structure": {"cell": {"a": 4.4, "b": 12.627, "c": 7.842}, "sites": [["Ba", "4c", 0, 0.0416, 0.25], ["Cu", "4c", 0, 0.7655, 0.25], ["In", "8f", 0, 0.327, 0.0594]], "relaxed_in": "r²SCAN", "before_relaxation": {"source": "a calculated one from the Alexandria database", "space_group": "Cmcm", "cell": {"a": 4.47, "b": 12.646, "c": 7.896}, "sites": [["Ba", "4c", 0, 0.0441, 0.25], ["Cu", "4c", 0, 0.7692, 0.25], ["In", "8f", 0, 0.3307, 0.0573]]}}, "values": {"formation_energy_eV_per_atom": -0.401, "energy_above_hull_meV_per_atom": 91, "cohesive_energy_eV_per_atom": 3.08, "band_gap_eV": 0.0, "states_at_fermi_level_per_eV_per_atom": 0.42, "unenhanced_sommerfeld_coefficient_mJ_per_K2_per_mol_of_atoms": 0.98, "density_g_per_cm3": 6.56, "volume_Å3_per_atom": 27.23, "magnetic_order": "none", "dimensions_of_bonding": 3, "is_polar": false, "nearest_neighbours_Å": {"Cu–In": 2.69, "Ba–Cu": 3.49}, "neighbours": {"Ba": "3 Cu (1 at 3.49 and 2 at 3.58 Å), 10 In (4 at 3.67, 4 at 3.80 and 2 at 3.90 Å) and 4 Ba (2 at 4.06 and 2 at 4.40 Å)", "Cu": "6 In (2 at 2.69 and 4 at 2.77 Å) and 3 Ba (1 at 3.49 and 2 at 3.58 Å)", "In": "3 Cu (1 at 2.69 and 2 at 2.77 Å), 3 In (1 at 2.99 and 2 at 3.08 Å) and 5 Ba (2 at 3.67, 2 at 3.80 and 1 at 3.90 Å)"}, "lowest_mixture_of_other_formulas": [{"formula": "BaIn2", "space_group": "Imma", "share_of_atoms": 0.75, "formation_energy_eV_per_atom": -0.655, "structure_is_from": "the Materials Project"}, {"formula": "Cu", "share_of_atoms": 0.25}], "energy_above_that_mixture_meV_per_atom": 91}, "notes_on_the_results": {"notes": ["The relaxed crystal is itself among the listed phases, one built by analogy.", "No moments survive from a start with parallel spins."]}, "run_times": {"relaxation_and_ground_state": ["The learned potential PET-MAD, first guess at the structure, which DFT may not use (8 atoms): 18 s on 4 vCPUs (AMD EPYC).", "r²SCAN single point, 4 runs (8 atoms): from 9 s (144 k-points, light settings) to 22 s (384 k-points) on 4 vCPUs (AMD EPYC), summing to 58 s.", "r²SCAN relaxation (8 atoms, 162 k-points, 6 steps): 12 s on 16 vCPUs (AMD EPYC).", "r²SCAN single point with band energies (8 atoms, 240 k-points, bands at 172 k-points): 9 s on 16 vCPUs (AMD EPYC).", "Together these used 11 vCPU-minutes."]}}